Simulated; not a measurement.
{"formula": "NaAgZr2F11", "space_group": "P-1", "property": "band gap", "method": {"name": "HSE06, without phonons or spin–orbit coupling", "program": "dft", "known_error": "We have no test on such magnets, and in our tests on 44 magnetic insulators of 3d metals HSE06 missed the measured gap by 0.7 eV on average."}, "notes": ["The least direct gap is taken within one spin.", "Coordinates of k are in the reciprocal axes of the conventional cell.", "The remaining notes are on the crystal's structure and ground state.", "r²SCAN can choose the wrong magnetic order, or give one to a crystal that really has none."], "caution": "The crystal's structure or ground state is in some doubt; see the notes after the results.", "structure": {"cell": {"a": 5.563, "b": 5.894, "c": 7.83, "alpha": 111.41, "beta": 95.78, "gamma": 105.88}, "sites": [["Na", "1a", 0, 0, 0], ["Ag", "1g", 0, 0.5, 0.5], ["Zr", "2i", 0.4906, 0.2631, 0.7695], ["F", "1f", 0.5, 0, 0.5], ["F", "2i", 0.2236, 0.9351, 0.7385], ["F", "2i", 0.2744, 0.5089, 0.3413], ["F", "2i", 0.2248, 0.8069, 0.1163], ["F", "2i", 0.2029, 0.3566, 0.6615], ["F", "2i", 0.3568, 0.3395, 0.0265]], "relaxed_in": "r²SCAN", "starting_structure": "a measured one from the Crystallography Open Database"}, "values": {"band_gap_eV": 3.09, "gap_type": "indirect", "valence_top_at": "zone-boundary point k = (0, 0, 0.5)", "conduction_bottom_at": "zone-boundary point k = (0, 0.5, 0)", "least_direct_gap_eV": 3.16, "least_direct_gap_at": "Γ", "sizes_of_the_largest_moments_within_atomic_spheres_μB": {"Ag": 0.66}}, "ground_state": {"method": "r²SCAN", "program": "dft", "energy_above_hull_meV_per_atom": 26, "band_gap_eV": 1.17, "magnetic_order": "ferromagnetic", "kind_of_order_is_decided_in_this_method": false}, "notes_on_the_results": {"notes": ["Both edges belong to the minority spin.", "The remaining notes are on the crystal's structure and ground state.", "The crystal's relaxation moved far from the starting structure.", "The magnetic order is undecided, since the lowest states are too close to rank with confidence."]}, "run_times": {"this_property": ["HSE06 single point with band energies (15 atoms, 40 k-points, bands at 6 k-points, spin-polarised): 56 s on 16 vCPUs (AMD EPYC)."]}}